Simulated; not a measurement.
{"material": "amorphous SiO₂/largely crystalline HfO₂ with an oxide layer of 75% Ga and 25% Ge", "family": "dipole layers between amorphous silica and largely crystalline hafnia", "design": {"dopant": "Ge", "codopant": "Ga", "share": 75}, "added_cations_1e14_per_cm2": {"Ga": 5.44, "Ge": 1.81}, "method": "Learned potentials made this structure. NEP89 quenched the two films, and PET-MAD relaxed them, and then, with every mass set to 25 u, melted the middle of the stack at 5000 K, held it at 3200 K for 4.5 ps, cooled it to 1400 K in 9 ps and then to 100 K, and relaxed it. r²SCAN at 500 eV (PAW, Γ point, dipole correction) then relaxed it for up to 12 steps, towards 0.12 eV/Å. Atoms tagged 0 stayed where the potentials put them, and those tagged 2 moved as one body. The undoped stacks' and crystalline oxides' values were calculated beforehand in the DFT code, with the same PAW files. A threshold shift is the vacuum step of a blank, which is the same stack with a layer of HfO₂, less this stack's.", "check_against_measurements": "This method missed its check: for six elements, differences between mean shifts were 0.32 V off, where 0.25 was allowed and predicting no change gives 0.44. That supports a large change's direction, and not its size. The other quantities are unchecked. No measured shift was compared for Ga. No measured shift was compared for Ge.", "limits": "There is no silicon channel, gate metal or fixed charge, and the layer was put at the interface by hand. The potentials have no explicit long-range electrostatics. PET-MAD's energies favour large dipoles more than r²SCAN's do, so it probably exaggerates differences between layers. The slab's free faces can set its gap. The melt's height is fixed by an assumed volume for each oxide, which the added thickness mostly repeats.", "note": "This is one small glass. Its step scatters from glass to glass by 0.6 to 1.2 V, depending on the layer, so only the mean of many is a prediction. A state's shares are as the DFT code divides it among the atoms, and another division would give other shares.", "zero_of_the_shifts": "The blank only adds HfO₂ to HfO₂, which should shift nothing, yet its vacuum step lies 0.26 ± 0.05 V from that of the stack with no layer, for an unknown cause. So the zero of these shifts is unsure by about that much, and those from the blank were mostly more negative than the measured ones.", "threshold_shift_of_all_cells_V": {"mean": 0.175, "standard_error": 0.072, "cells": 128, "mean_from_the_stack_with_no_layer": 0.44}, "r2SCAN": {"vacuum_step_hafnia_less_silica_eV": 1.217, "slab_gap_eV": 2.649, "highest_filled_state_shares": {"Si": 0.0, "O": 0.95, "Hf": 0.05, "Ga": 0.0, "Ge": 0.0}, "lowest_empty_state_shares": {"Si": 0.23, "O": 0.62, "Hf": 0.01, "Ga": 0.04, "Ge": 0.1}, "threshold_shift_V": -2.483, "largest_force_left_eV_per_angstrom": 0.21, "dopants": {"Ga": {"effective_coordination_number": 4.09, "oxygen_bond_angstrom": 1.865, "share_of_its_oxygens_on_Si": 0.33, "share_of_its_oxygens_on_Hf": 0.5}, "Ge": {"effective_coordination_number": 4.47, "oxygen_bond_angstrom": 1.79, "share_of_its_oxygens_on_Si": 0.5, "share_of_its_oxygens_on_Hf": 0.25}}, "Si_O_Si_bridges": 41, "oxygens_on_one_Si": 12, "O_O_bonds": 0}, "structure_from_the_learned_potentials": {"cell_angstrom": [10.5, 10.5, 29.0], "elements": "Si O Si O O O O O O Si O O Si O O O Si O O O Si O O O Si O O O O O Si O Si Si Si Si Si Si O O O O O Si Si O O O Si O O Si O Si Si O O Si O Si O O O O Si O O O O O Si O O O O Hf O O O O Hf O O Hf O Hf Hf O O O O O Hf O Hf O Hf O Hf Hf Hf O Hf O Hf O Hf O Hf O O Hf O O Hf O Hf O O O O O O Hf Hf Hf Hf O O O O Hf O O O O O O O O O Hf O O O Ga O Ga O O O O O O O O Ga O Ge Ge Ga O Ga O Ga", "tags": "110101100111101110000000111110101111000111001001001010011001101110010001122221121222121211112112111212122211222112112211121112211222222211112212111111111111111111111", "positions_angstrom": [[8.127, 2.479, 12.011], [8.441, 0.978, 12.806], [9.562, 9.841, 6.703], [0.752, 2.798, 15.174], [8.583, 8.67, 6.095], [7.74, 3.341, 13.382], [2.618, 3.573, 12.163], [3.155, 3.699, 8.258], [9.185, 4.072, 5.999], [3.426, 6.464, 11.247], [1.082, 8.472, 9.754], [0.445, 9.192, 12.232], [8.001, 7.521, 9.725], [2.905, 9.26, 7.991], [2.997, 9.859, 10.708], [7.737, 4.156, 10.998], [2.634, 8.796, 9.534], [1.441, 1.63, 7.694], [7.373, 2.01, 6.178], [2.531, 6.176, 7.708], [7.741, 3.559, 6.63], [5.068, 5.57, 7.988], [2.299, 7.861, 5.768], [6.284, 1.317, 8.45], [8.719, 0.088, 14.093], [1.282, 2.723, 9.958], [9.151, 8.482, 10.294], [6.598, 7.184, 13.507], [5.429, 10.452, 10.349], [8.574, 0.166, 7.72], [5.896, 7.472, 12.126], [7.752, 3.458, 8.285], [4.397, 10.094, 11.518], [5.849, 1.466, 9.995], [8.009, 4.485, 9.529], [4.002, 3.499, 11.384], [7.122, 0.737, 7.193], [2.515, 6.272, 6.091], [0.587, 4.054, 7.714], [4.2, 0.763, 12.585], [5.216, 3.736, 12.361], [3.513, 5.034, 10.266], [2.121, 0.061, 5.79], [1.067, 1.28, 6.125], [7.839, 7.608, 14.452], [4.037, 5.784, 5.614], [10.129, 0.573, 5.791], [3.475, 7.443, 9.923], [3.575, 5.255, 8.543], [0.416, 9.106, 7.215], [7.048, 1.834, 10.969], [7.108, 8.424, 6.794], [9.628, 2.672, 11.344], [5.492, 5.781, 6.428], [1.964, 9.177, 6.665], [6.899, 7.459, 10.871], [3.961, 6.747, 15.099], [1.657, 3.068, 8.43], [7.347, 8.009, 8.354], [0.401, 1.774, 10.951], [8.475, 5.98, 9.238], [6.373, 9.893, 6.635], [4.875, 6.276, 11.879], [1.225, 1.403, 12.315], [0.013, 9.278, 10.655], [0.985, 2.749, 5.416], [1.237, 5.369, 5.543], [4.552, 2.483, 10.219], [6.233, 7.219, 6.162], [6.572, 4.59, 6.102], [0.334, 4.105, 6.113], [4.976, 8.792, 12.26], [6.258, 4.612, 15.13], [2.375, 8.227, 21.764], [0.612, 3.294, 23.579], [4.124, 7.113, 22.05], [5.87, 5.707, 21.564], [2.61, 8.149, 17.757], [4.185, 2.338, 20.005], [7.628, 0.487, 23.515], [5.77, 1.553, 19.145], [4.12, 3.298, 23.577], [0.619, 0.485, 23.521], [4.118, 1.862, 22.052], [0.109, 9.845, 17.248], [0.624, 7.11, 22.057], [9.326, 0.617, 19.399], [7.616, 3.296, 23.574], [6.337, 3.715, 19.231], [5.864, 1.444, 14.481], [1.082, 5.77, 17.263], [4.039, 0.337, 18.657], [9.367, 4.446, 23.152], [3.674, 2.59, 14.608], [5.77, 5.632, 19.327], [2.363, 0.45, 21.567], [0.764, 7.951, 16.977], [6.368, 2.168, 17.279], [7.867, 3.629, 17.769], [2.366, 4.445, 23.152], [4.264, 9.288, 17.509], [5.868, 2.978, 21.757], [9.452, 6.13, 19.376], [4.117, 5.737, 23.518], [0.614, 1.86, 22.05], [4.13, 8.546, 23.578], [7.506, 8.229, 17.97], [1.562, 5.045, 14.499], [5.869, 4.447, 23.146], [7.624, 8.546, 23.576], [5.875, 8.23, 21.755], [5.372, 6.156, 16.287], [9.289, 1.852, 17.716], [9.367, 5.706, 21.571], [2.461, 5.794, 18.989], [5.482, 7.655, 17.9], [9.377, 9.698, 23.148], [9.378, 8.228, 21.763], [0.599, 1.488, 19.936], [7.52, 6.893, 19.767], [0.77, 6.79, 19.817], [0.629, 8.543, 23.584], [6.399, 10.048, 17.685], [2.368, 1.948, 19.147], [0.135, 1.158, 16.416], [7.62, 1.862, 22.046], [5.877, 9.695, 23.147], [9.345, 7.287, 17.682], [4.079, 6.598, 19.962], [5.872, 0.453, 21.564], [7.615, 5.739, 23.524], [7.624, 7.113, 22.051], [4.121, 0.487, 23.52], [2.365, 2.974, 21.767], [9.373, 0.453, 21.56], [2.36, 5.702, 21.568], [7.12, 7.748, 15.908], [4.621, 10.285, 15.762], [7.02, 5.525, 17.584], [9.27, 4.285, 18.963], [0.618, 5.735, 23.529], [2.376, 9.696, 23.152], [7.662, 1.584, 19.891], [9.366, 2.98, 21.758], [4.29, 5.339, 17.759], [5.657, 3.23, 14.031], [8.551, 9.378, 19.173], [0.479, 4.558, 15.979], [10.465, 0.358, 10.255], [8.402, 9.014, 13.88], [2.346, 6.761, 12.351], [8.216, 0.572, 15.543], [1.142, 7.834, 15.094], [2.156, 3.903, 19.063], [9.094, 4.194, 16.074], [10.352, 0.195, 14.449], [6.466, 0.702, 16.144], [1.819, 1.534, 17.324], [4.068, 0.836, 14.382], [1.139, 10.424, 13.265], [2.098, 3.342, 13.942], [2.474, 10.397, 14.357], [2.327, 6.726, 14.248], [8.842, 6.348, 14.343], [8.106, 4.7, 14.591]]}, "structure_after_r2SCAN": {"cell_angstrom": [10.5, 10.5, 29.0], "elements": "Si O Si O O O O O O Si O O Si O O O Si O O O Si O O O Si O O O O O Si O Si Si Si Si Si Si O O O O O Si Si O O O Si O O Si O Si Si O O Si O Si O O O O Si O O O O O Si O O O O Hf O O O O Hf O O Hf O Hf Hf O O O O O Hf O Hf O Hf O Hf Hf Hf O Hf O Hf O Hf O Hf O O Hf O O Hf O Hf O O O O O O Hf Hf Hf Hf O O O O Hf O O O O O O O O O Hf O O O Ga O Ga O O O O O O O O Ga O Ge Ge Ga O Ga O Ga", "tags": "110101100111101110000000111110101111000111001001001010011001101110010001122221121222121211112112111212122211222112112211121112211222222211112212111111111111111111111", "positions_angstrom": [[8.226, 1.967, 12.053], [8.488, 0.453, 12.652], [9.562, 9.841, 6.703], [1.01, 2.668, 15.066], [8.583, 8.67, 6.095], [7.884, 2.916, 13.309], [2.678, 3.46, 12.105], [3.155, 3.699, 8.258], [9.185, 4.072, 5.999], [3.585, 6.362, 11.192], [1.199, 8.253, 9.7], [0.654, 9.085, 12.127], [8.128, 7.477, 9.644], [2.905, 9.26, 7.991], [3.138, 9.62, 10.677], [7.642, 4.326, 10.937], [2.736, 8.628, 9.482], [1.441, 1.63, 7.694], [7.373, 2.01, 6.178], [2.531, 6.176, 7.708], [7.741, 3.559, 6.63], [5.068, 5.57, 7.988], [2.299, 7.861, 5.768], [6.284, 1.317, 8.45], [8.846, -0.405, 13.976], [1.264, 2.718, 9.944], [9.282, 8.454, 10.166], [6.81, 6.916, 13.401], [5.507, 10.378, 10.384], [8.574, 0.166, 7.72], [6.087, 7.304, 12.067], [7.752, 3.458, 8.285], [4.499, 9.896, 11.53], [5.866, 1.395, 10.0], [8.018, 4.539, 9.492], [4.06, 3.419, 11.331], [7.122, 0.737, 7.193], [2.515, 6.272, 6.091], [0.587, 4.054, 7.714], [4.079, 0.464, 12.624], [5.281, 3.616, 12.296], [3.569, 4.925, 10.252], [2.121, 0.061, 5.79], [1.067, 1.28, 6.125], [8.166, 7.215, 14.241], [4.037, 5.784, 5.614], [10.129, 0.573, 5.791], [3.598, 7.259, 9.784], [3.575, 5.255, 8.543], [0.416, 9.106, 7.215], [7.074, 1.779, 10.954], [7.108, 8.424, 6.794], [9.586, 2.379, 11.258], [5.492, 5.781, 6.428], [1.964, 9.177, 6.665], [7.08, 7.418, 10.823], [4.242, 6.608, 14.933], [1.657, 3.068, 8.43], [7.347, 8.009, 8.354], [0.462, 1.647, 10.871], [8.607, 5.98, 9.079], [6.373, 9.893, 6.635], [5.063, 6.14, 11.712], [1.273, 1.301, 12.234], [0.174, 9.154, 10.568], [0.985, 2.749, 5.416], [1.237, 5.369, 5.543], [4.546, 2.363, 10.182], [6.233, 7.219, 6.162], [6.572, 4.59, 6.102], [0.334, 4.105, 6.113], [5.165, 8.624, 12.24], [6.466, 4.366, 14.906], [2.825, 8.076, 21.402], [1.062, 3.143, 23.217], [4.574, 6.962, 21.688], [6.32, 5.556, 21.203], [2.957, 7.708, 17.64], [4.677, 2.082, 19.638], [8.078, 0.336, 23.154], [6.194, 1.029, 18.959], [4.57, 3.147, 23.215], [1.068, 0.334, 23.16], [4.568, 1.712, 21.69], [0.583, 9.715, 17.332], [1.074, 6.96, 21.695], [9.818, 0.368, 19.021], [8.066, 3.146, 23.213], [6.742, 3.511, 19.031], [5.942, 1.197, 14.321], [1.174, 5.561, 17.189], [4.306, -0.104, 18.655], [9.816, 4.295, 22.79], [3.868, 2.492, 14.533], [6.193, 5.388, 19.037], [2.812, 0.299, 21.205], [1.072, 7.775, 16.94], [6.655, 1.848, 17.09], [8.2, 3.252, 17.66], [2.816, 4.294, 22.79], [4.525, 8.956, 17.42], [6.318, 2.827, 21.395], [9.892, 5.851, 19.022], [4.566, 5.586, 23.156], [1.064, 1.709, 21.688], [4.58, 8.395, 23.217], [7.837, 8.015, 17.749], [1.762, 4.971, 14.458], [6.319, 4.296, 22.784], [8.073, 8.395, 23.215], [6.324, 8.079, 21.393], [5.688, 5.922, 16.074], [9.739, 1.562, 17.306], [9.817, 5.555, 21.209], [2.88, 5.637, 18.811], [5.846, 7.385, 17.631], [9.827, 9.548, 22.786], [9.827, 8.077, 21.401], [1.023, 1.357, 19.581], [7.956, 6.664, 19.431], [1.146, 6.69, 19.499], [1.079, 8.392, 23.222], [6.556, 9.802, 17.59], [2.829, 1.78, 18.892], [0.765, 0.925, 16.204], [8.069, 1.711, 21.684], [6.327, 9.544, 22.785], [9.664, 7.164, 17.419], [4.527, 6.461, 19.651], [6.321, 0.303, 21.203], [8.065, 5.588, 23.162], [8.074, 6.962, 21.689], [4.57, 0.336, 23.158], [2.815, 2.823, 21.405], [9.822, 0.302, 21.198], [2.81, 5.551, 21.207], [7.514, 7.436, 15.698], [4.696, 10.052, 15.673], [7.36, 5.206, 17.298], [9.692, 4.001, 18.678], [1.068, 5.584, 23.167], [2.825, 9.545, 22.79], [8.156, 1.461, 19.458], [9.816, 2.83, 21.396], [4.624, 5.102, 17.516], [5.757, 2.998, 13.922], [8.779, 9.248, 18.919], [0.609, 4.398, 15.873], [10.686, 0.222, 10.112], [8.855, 8.528, 13.587], [2.545, 6.718, 12.303], [8.121, -0.182, 15.353], [1.426, 7.792, 15.038], [2.577, 3.725, 18.781], [9.297, 3.904, 15.888], [10.407, 0.028, 14.362], [6.544, 0.401, 15.969], [2.467, 1.324, 17.022], [4.135, 0.702, 14.404], [1.225, 10.343, 13.195], [2.312, 3.299, 13.9], [2.38, 10.56, 14.485], [2.568, 6.626, 14.214], [9.085, 5.917, 14.03], [8.296, 4.337, 14.432]]}, "run_times": ["melt and quench of 2 cells with the learned potential PET-MAD, 64 runs (165 atoms): 2,608 to 5,691 s each on 4 vCPUs (AMD EPYC, Intel Xeon).", "r²SCAN relaxation, 128 runs (165 atoms): 103 to 816 s each on 16 vCPUs (AMD EPYC, Intel Xeon).", "HSE06 single point, 4 runs (165 atoms): 396 to 759 s each on 16 vCPUs (AMD EPYC)."]}